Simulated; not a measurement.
{"material": "amorphous SiO₂/largely crystalline HfO₂ with an oxide layer of 50% In and 50% Sn", "family": "dipole layers between amorphous silica and largely crystalline hafnia", "design": {"dopant": "Sn", "codopant": "In", "share": 50}, "added_cations_1e14_per_cm2": {"In": 3.63, "Sn": 3.63}, "method": "Learned potentials made this structure. NEP89 quenched the two films, and PET-MAD relaxed them, and then, with every mass set to 25 u, melted the middle of the stack at 5000 K, held it at 3200 K for 4.5 ps, cooled it to 1400 K in 9 ps and then to 100 K, and relaxed it. r²SCAN at 500 eV (PAW, Γ point, dipole correction) then relaxed it for up to 12 steps, towards 0.12 eV/Å. Atoms tagged 0 stayed where the potentials put them, and those tagged 2 moved as one body. The undoped stacks' and crystalline oxides' values were calculated beforehand in the DFT code, with the same PAW files. A threshold shift is the vacuum step of a blank, which is the same stack with a layer of HfO₂, less this stack's.", "check_against_measurements": "This method missed its check: for six elements, differences between mean shifts were 0.32 V off, where 0.25 was allowed and predicting no change gives 0.44. That supports a large change's direction, and not its size. The other quantities are unchecked. No measured shift was compared for In. No measured shift was compared for Sn.", "limits": "There is no silicon channel, gate metal or fixed charge, and the layer was put at the interface by hand. The potentials have no explicit long-range electrostatics. PET-MAD's energies favour large dipoles more than r²SCAN's do, so it probably exaggerates differences between layers. The slab's free faces can set its gap. The melt's height is fixed by an assumed volume for each oxide, which the added thickness mostly repeats.", "note": "This is one small glass. Its step scatters from glass to glass by 0.6 to 1.2 V, depending on the layer, so only the mean of many is a prediction. A state's shares are as the DFT code divides it among the atoms, and another division would give other shares.", "zero_of_the_shifts": "The blank only adds HfO₂ to HfO₂, which should shift nothing, yet its vacuum step lies 0.26 ± 0.05 V from that of the stack with no layer, for an unknown cause. So the zero of these shifts is unsure by about that much, and those from the blank were mostly more negative than the measured ones. This layer's mean shift is negative from the blank and positive from the stack with no layer, so the calculation doesn't show which way it moves a threshold.", "threshold_shift_of_all_cells_V": {"mean": -0.106, "standard_error": 0.069, "cells": 125, "mean_from_the_stack_with_no_layer": 0.149}, "r2SCAN": {"vacuum_step_hafnia_less_silica_eV": -1.165, "slab_gap_eV": 2.414, "highest_filled_state_shares": {"Si": 0.0, "O": 0.94, "Hf": 0.05, "In": 0.0, "Sn": 0.0}, "lowest_empty_state_shares": {"Si": 0.02, "O": 0.59, "Hf": 0.05, "In": 0.13, "Sn": 0.2}, "threshold_shift_V": -0.343, "largest_force_left_eV_per_angstrom": 0.112, "dopants": {"In": {"effective_coordination_number": 4.44, "oxygen_bond_angstrom": 2.089, "share_of_its_oxygens_on_Si": 0.67, "share_of_its_oxygens_on_Hf": 0.4}, "Sn": {"effective_coordination_number": 5.04, "oxygen_bond_angstrom": 2.026, "share_of_its_oxygens_on_Si": 0.32, "share_of_its_oxygens_on_Hf": 0.63}}, "Si_O_Si_bridges": 39, "oxygens_on_one_Si": 18, "O_O_bonds": 0}, "structure_from_the_learned_potentials": {"cell_angstrom": [10.5, 10.5, 29.0], "elements": "Si O O O O O O Si O Si O O Si O Si Si O O O O O O O Si O Si Si Si O Si O O Si O Si O O O Si Si O O O O O O Si Si O O O O O O Si Si O O O O O Si Si O O O O Si O Si O Si O Hf Hf O Hf Hf Hf O O Hf Hf O O Hf Hf O Hf O O O O O O O Hf O Hf Hf O O O Hf O O O O O O Hf O O Hf O O O Hf O O O Hf O O O Hf O Hf O O O O O O O Hf Hf O Hf Hf O O O O In Sn O O In O O O Sn Sn Sn O O O O In O O O O O In", "tags": "0001010101010001011001101010100111000001011010011110001100101100101111101222212122212212112121222111122122112211111112222221122111212121122121111111111111111111111111", "positions_angstrom": [[4.192, 7.309, 6.172], [10.113, 2.678, 6.848], [5.676, 0.878, 5.05], [3.977, 4.89, 11.948], [7.445, 2.252, 6.555], [3.595, 7.665, 11.749], [2.158, 2.069, 6.326], [4.75, 8.808, 11.561], [2.629, 6.923, 5.944], [4.634, 3.468, 14.763], [1.363, 6.406, 8.272], [1.997, 5.957, 10.695], [7.486, 5.762, 8.506], [6.693, 7.176, 8.393], [5.198, 10.013, 5.869], [8.063, 0.366, 9.606], [8.448, 8.192, 6.305], [7.57, 5.229, 10.019], [8.403, 6.978, 11.857], [10.499, 6.681, 5.904], [5.989, 3.708, 5.182], [2.638, 2.761, 10.932], [0.528, 8.136, 10.06], [3.377, 1.341, 7.122], [10.051, 4.738, 17.907], [1.363, 6.176, 6.644], [8.278, 0.469, 12.663], [5.959, 2.256, 5.932], [4.452, 10.423, 11.526], [1.162, 3.162, 7.008], [6.44, 9.789, 6.89], [0.382, 2.848, 16.5], [0.777, 6.571, 9.812], [8.815, 0.096, 11.082], [8.837, 1.728, 7.152], [5.156, 6.067, 5.812], [8.263, 9.516, 8.708], [6.666, 4.734, 7.552], [5.213, 7.354, 9.01], [10.407, 4.408, 16.283], [4.788, 8.552, 5.266], [3.831, 2.862, 13.469], [4.555, 6.117, 9.803], [4.737, 2.256, 7.032], [6.516, 0.67, 9.967], [1.644, 3.34, 8.563], [6.424, 5.077, 5.958], [5.664, 1.021, 11.297], [2.761, 9.356, 14.953], [1.134, 5.362, 15.763], [8.132, 1.737, 15.734], [8.926, 6.031, 7.823], [8.643, 1.626, 8.76], [3.774, 10.405, 6.538], [3.842, 3.274, 11.877], [8.656, 5.508, 11.236], [4.245, 7.67, 7.769], [7.83, 5.786, 5.457], [5.418, 8.526, 10.122], [1.404, 4.589, 6.321], [0.014, 9.417, 15.473], [1.246, 9.872, 14.504], [8.938, 6.659, 6.312], [8.978, 0.225, 6.54], [9.108, 1.732, 13.224], [2.813, 1.052, 8.619], [10.058, 5.634, 10.385], [1.949, 2.074, 9.603], [0.752, 1.158, 10.131], [3.518, 6.157, 11.052], [5.642, 8.598, 12.912], [8.029, 9.513, 7.098], [8.259, 4.318, 20.189], [9.608, 1.5, 23.524], [4.36, 9.334, 22.423], [0.862, 7.895, 23.947], [6.109, 1.498, 23.524], [0.81, 3.06, 18.621], [9.608, 6.75, 23.523], [4.33, 9.611, 20.26], [2.61, 8.217, 22.13], [7.858, 9.336, 22.426], [2.61, 6.746, 23.52], [4.017, 4.174, 20.172], [0.856, 5.454, 23.889], [0.859, 4.083, 22.421], [9.591, 5.877, 19.78], [7.854, 5.456, 23.896], [2.618, 0.426, 19.815], [0.916, 9.568, 20.273], [7.86, 2.649, 23.95], [0.86, 6.933, 20.03], [6.11, 2.969, 22.134], [4.178, 2.596, 16.092], [7.861, 7.898, 23.95], [4.359, 7.895, 23.949], [7.858, 4.086, 22.424], [0.881, 1.635, 20.087], [7.842, 8.362, 18.583], [6.021, 0.549, 19.911], [0.045, 10.332, 18.109], [2.61, 2.966, 22.129], [4.357, 2.646, 23.948], [4.367, 8.234, 18.511], [7.854, 0.207, 23.898], [9.597, 0.247, 21.939], [8.247, 9.997, 17.074], [4.632, 4.992, 17.62], [0.862, 2.645, 23.948], [2.605, 0.242, 21.938], [2.602, 5.714, 19.86], [9.665, 7.603, 18.1], [4.231, 7.318, 16.404], [6.077, 5.876, 16.535], [6.119, 2.064, 18.069], [4.096, 7.006, 19.937], [2.545, 1.795, 18.121], [0.86, 9.333, 22.422], [9.608, 8.221, 22.135], [6.105, 0.246, 21.938], [0.856, 0.204, 23.891], [4.359, 4.084, 22.421], [2.606, 5.492, 21.937], [7.735, 1.654, 20.067], [4.255, 5.04, 15.09], [6.11, 6.747, 23.523], [6.103, 5.495, 21.937], [4.134, 3.172, 18.458], [7.301, 4.592, 17.337], [1.324, 0.906, 15.209], [4.36, 0.204, 23.894], [9.423, 2.056, 18.333], [6.11, 8.22, 22.135], [4.332, 1.626, 19.896], [9.597, 5.496, 21.937], [9.944, 0.689, 16.373], [9.6, 0.598, 19.865], [9.609, 2.971, 22.135], [2.61, 1.497, 23.521], [0.92, 8.4, 18.577], [4.359, 5.453, 23.893], [8.46, 4.37, 12.376], [8.06, 7.04, 20.001], [0.822, 4.338, 20.238], [0.494, 9.873, 11.013], [6.679, 0.62, 16.641], [7.981, 9.682, 20.138], [2.384, 7.024, 18.033], [4.723, 8.526, 14.802], [6.583, 7.224, 15.052], [2.361, 4.357, 18.133], [1.023, 9.757, 12.942], [8.187, 3.282, 14.06], [7.783, 3.218, 18.666], [2.919, 5.687, 16.554], [5.095, 10.439, 15.684], [5.14, 2.533, 11.236], [8.421, 9.687, 13.579], [2.779, 9.634, 18.143], [3.132, 0.71, 16.248], [6.716, 0.923, 12.534], [6.257, 3.559, 14.547], [5.945, 9.823, 18.288], [9.198, 4.518, 15.217], [6.252, 7.318, 17.92], [7.625, 7.838, 13.435]]}, "structure_after_r2SCAN": {"cell_angstrom": [10.5, 10.5, 29.0], "elements": "Si O O O O O O Si O Si O O Si O Si Si O O O O O O O Si O Si Si Si O Si O O Si O Si O O O Si Si O O O O O O Si Si O O O O O O Si Si O O O O O Si Si O O O O Si O Si O Si O Hf Hf O Hf Hf Hf O O Hf Hf O O Hf Hf O Hf O O O O O O O Hf O Hf Hf O O O Hf O O O O O O Hf O O Hf O O O Hf O O O Hf O O O Hf O Hf O O O O O O O Hf Hf O Hf Hf O O O O In Sn O O In O O O Sn Sn Sn O O O O In O O O O O In", "tags": "0001010101010001011001101010100111000001011010011110001100101100101111101222212122212212112121222111122122112211111112222221122111212121122121111111111111111111111111", "positions_angstrom": [[4.192, 7.309, 6.172], [10.113, 2.678, 6.848], [5.676, 0.878, 5.05], [3.944, 4.883, 11.93], [7.445, 2.252, 6.555], [3.795, 7.679, 11.868], [2.158, 2.069, 6.326], [4.874, 8.868, 11.516], [2.629, 6.923, 5.944], [4.858, 3.482, 14.581], [1.363, 6.406, 8.272], [2.04, 6.173, 10.739], [7.486, 5.762, 8.506], [6.693, 7.176, 8.393], [5.198, 10.013, 5.869], [8.067, 0.363, 9.585], [8.448, 8.192, 6.305], [7.612, 5.24, 10.009], [8.618, 7.041, 11.693], [10.499, 6.681, 5.904], [5.989, 3.708, 5.182], [2.654, 2.736, 10.917], [0.396, 8.137, 9.951], [3.377, 1.341, 7.122], [10.378, 4.783, 17.638], [1.363, 6.176, 6.644], [8.371, 0.574, 12.584], [5.959, 2.256, 5.932], [4.535, 10.476, 11.566], [1.162, 3.162, 7.008], [6.44, 9.789, 6.89], [0.722, 2.922, 16.199], [0.791, 6.592, 9.789], [8.837, 0.081, 11.036], [8.837, 1.728, 7.152], [5.156, 6.067, 5.812], [8.263, 9.516, 8.708], [6.666, 4.734, 7.552], [5.213, 7.354, 9.01], [10.731, 4.481, 16.012], [4.788, 8.552, 5.266], [4.023, 2.796, 13.357], [4.594, 6.137, 9.848], [4.737, 2.256, 7.032], [6.526, 0.652, 9.939], [1.644, 3.34, 8.563], [6.424, 5.077, 5.958], [5.722, 1.084, 11.267], [3.051, 9.342, 14.71], [1.421, 5.478, 15.505], [8.409, 1.819, 15.536], [8.926, 6.031, 7.823], [8.643, 1.626, 8.76], [3.774, 10.405, 6.538], [3.892, 3.272, 11.793], [8.764, 5.525, 11.151], [4.245, 7.67, 7.769], [7.83, 5.786, 5.457], [5.359, 8.612, 10.014], [1.404, 4.589, 6.321], [0.299, 9.408, 15.217], [1.544, 9.857, 14.268], [8.938, 6.659, 6.312], [8.978, 0.225, 6.54], [9.289, 1.815, 13.024], [2.813, 1.052, 8.619], [10.161, 5.534, 10.305], [1.948, 2.081, 9.589], [0.72, 1.194, 10.082], [3.57, 6.218, 11.107], [5.96, 8.675, 12.708], [8.029, 9.513, 7.098], [8.594, 4.322, 19.882], [9.959, 1.5, 23.211], [4.711, 9.333, 22.11], [1.212, 7.894, 23.634], [6.46, 1.498, 23.212], [1.143, 3.09, 18.333], [9.959, 6.749, 23.21], [4.671, 9.619, 19.946], [2.961, 8.217, 21.818], [8.208, 9.336, 22.113], [2.96, 6.746, 23.207], [4.339, 4.193, 19.871], [1.206, 5.454, 23.577], [1.21, 4.083, 22.108], [9.931, 5.89, 19.499], [8.205, 5.456, 23.584], [2.947, 0.456, 19.528], [1.274, 9.582, 19.959], [8.211, 2.648, 23.637], [1.185, 6.96, 19.726], [6.46, 2.969, 21.822], [4.445, 2.606, 15.909], [8.211, 7.898, 23.638], [4.709, 7.895, 23.636], [8.208, 4.086, 22.111], [1.201, 1.654, 19.806], [8.178, 8.367, 18.288], [6.36, 0.568, 19.613], [0.388, 10.372, 17.808], [2.96, 2.966, 21.816], [4.708, 2.645, 23.636], [4.707, 8.246, 18.22], [8.205, 0.207, 23.586], [9.948, 0.247, 21.626], [8.574, 10.044, 16.8], [4.948, 5.017, 17.336], [1.212, 2.645, 23.635], [2.955, 0.242, 21.625], [2.939, 5.74, 19.569], [9.994, 7.647, 17.776], [4.545, 7.333, 16.149], [6.39, 5.873, 16.279], [6.446, 2.082, 17.782], [4.443, 7.013, 19.636], [2.852, 1.843, 17.875], [1.21, 9.333, 22.109], [9.958, 8.221, 21.822], [6.455, 0.246, 21.626], [1.206, 0.204, 23.579], [4.71, 4.084, 22.109], [2.956, 5.492, 21.624], [8.074, 1.668, 19.756], [4.447, 5.051, 14.822], [6.46, 6.746, 23.21], [6.454, 5.495, 21.624], [4.476, 3.186, 18.169], [7.644, 4.599, 17.04], [1.62, 0.897, 14.958], [4.71, 0.204, 23.581], [9.771, 2.089, 18.034], [6.461, 8.219, 21.822], [4.674, 1.638, 19.599], [9.947, 5.496, 21.625], [10.25, 0.709, 16.094], [9.937, 0.623, 19.571], [9.959, 2.97, 21.822], [2.96, 1.497, 23.209], [1.239, 8.423, 18.266], [4.709, 5.453, 23.58], [8.539, 4.441, 12.313], [8.405, 7.054, 19.701], [1.169, 4.356, 19.941], [0.52, 9.874, 10.878], [6.979, 0.624, 16.368], [8.325, 9.692, 19.829], [2.717, 7.074, 17.756], [5.017, 8.553, 14.574], [6.862, 7.244, 14.832], [2.684, 4.398, 17.827], [1.306, 9.741, 12.709], [8.406, 3.333, 13.956], [8.124, 3.227, 18.355], [3.21, 5.731, 16.286], [5.389, 10.485, 15.412], [5.179, 2.58, 11.083], [8.52, 9.842, 13.576], [3.131, 9.695, 17.813], [3.414, 0.702, 16.02], [6.821, 1.081, 12.474], [6.476, 3.63, 14.402], [6.281, 9.846, 17.977], [9.503, 4.602, 14.976], [6.58, 7.32, 17.66], [7.939, 7.931, 13.284]]}, "run_times": ["melt and quench of 2 cells with the learned potential PET-MAD, 64 runs (166 atoms): 2,500 to 6,075 s each on 4 vCPUs (AMD EPYC, Intel Xeon).", "r²SCAN relaxation, 127 runs (166 atoms): 131 to 1,155 s each on 16 vCPUs (AMD EPYC, Intel Xeon).", "HSE06 single point, 4 runs (166 atoms): 437 to 1,219 s each on 16 vCPUs (AMD EPYC, Intel Xeon)."]}